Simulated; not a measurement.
{"formula": "LaAgAuGe2", "space_group": "I-4m2", "property": "optical response and colour of a metal", "method": {"name": "r²SCAN", "program": "dft", "known_error": "In our tests on 21 metals, its reflectance near 633 nm missed the measured one by 4 percentage points in the median, but by 19 to 28 in copper, TiN and AuAl₂, and in an earlier test by 38 in VN."}, "notes": ["The spectrum is that of independent particles, without local fields or spin–orbit coupling. The free electrons' damping isn't calculated, but taken as 0.1 eV. The transitions between bands are smeared by 0.1 eV, and their lifetimes, which would smooth peaks and dips, are left out.", "A reflectance is a flat surface's at normal incidence, and the colour is that of its mirror reflection in daylight. They and ε are means over polarisations. The film is free-standing and has that mean ε, and the sunlight is AM1.5G. The sphere is far smaller than the wavelength, and a value for a range is a mean over photon energy. The dip is the lowest clear local minimum from 390 to 750 nm, and its place is only rough.", "r²SCAN puts the filled d bands of Ag and Au too high, so any transitions from them begin too low, in a true metal by some tenths of an eV. r²SCAN misplaces the f levels of La, so the transitions from or to them are unreliable.", "The lowest plasmon is taken as the first energy at which ε₁ rises through zero with an ε₂ under 2, or under 5 if that zero is sharp. The strongest peak of energy loss can lie far higher. Over 8 eV ε₁ often grazes zero, so the plasmon can be many eV wide, and another zero could have counted. Its energy hasn't been tested against measurement."], "values": {"unscreened_plasma_energy_of_free_electrons_eV": 4.46, "polarisation_of_plasmon_and_onset": "none, as they are those of the mean ε", "lowest_plasmon_eV": 12.91, "interband_onset_eV": null, "reflectance_percent": {"450 nm": 49, "550 nm": 51, "633 nm": 47, "650 nm": 46}, "permittivity_at_633_nm": {"ε1": 4.0, "ε2": 15}, "dip_in_reflectance": {"wavelength_nm": 670, "reflectance_percent": 46}, "interband_ε2": {"0.5 eV": 13, "0.75 eV": 48, "1 eV": 35, "1.25 eV": 22, "1.5 eV": 17, "2 eV": 15, "3 eV": 15, "5 eV": 8.6}, "colour_CIELAB": {"L*": 76, "a*": -3, "b*": 0, "C*": 3}, "sunlight_absorbed_by_an_opaque_piece_percent": 45, "daylight_through_a_10_nm_film_percent": 27, "width_of_hyperbolic_range_eV": 0.0, "absorption_of_a_small_sphere_in_water_um2_per_um3": {"400 to 700 nm": 15, "700 to 1350 nm": 7.0}, "mean_interband_ε2_from_800_to_2500_nm": 30}, "structure": {"cell": {"a": 4.398, "c": 10.785}, "sites": [["La", "2a", 0, 0, 0], ["Ag", "2c", 0, 0.5, 0.25], ["Au", "2d", 0, 0.5, 0.75], ["Ge", "4e", 0, 0, 0.3859]], "relaxed_in": "r²SCAN", "starting_structure": "a calculated one from the Open Quantum Materials Database"}, "ground_state": {"method": "r²SCAN", "program": "dft", "energy_above_hull_meV_per_atom": 0, "magnetic_order": "none"}, "notes_on_the_results": {"notes": ["The mean ε₁ first rises through zero at 0.58 eV, but with an ε₂ of 35 that is too damped to count as a plasmon. The lowest zero that is sharp, or has little loss, is the plasmon at 12.91 eV.", "Up to 8 eV, the mean ε₂ of the transitions between bands has local peaks of 47 at 0.8 eV and 18 at 2.4 eV. It is already over 1 at 0.3 eV, the lowest energy that is looked at, so no onset is given. A clear window, in which it stays under 1 just above the plasmon, is looked for only where the plasmon lies under 5 eV.", "At 633 nm, by axis, ε is 9.3 + 13i across c and −6.7 + 19i along c. Depending on the polarisation, it reflects 40% across c and 61% along c, a contrast of 20 points by the unrounded values.", "The absorption of a small sphere of it in water has no strong, clear peak between 0.5 and 5 eV, but rises to 59 μm² per μm³ by 5 eV. The sphere's plasmon needs ε₁ near −3.5 and a small ε₂.", "From 1.46 eV to 3.09 eV, ε₁ is negative for one polarisation and positive for another, and that is the widest of several such stretches. But to count as hyperbolic it has to be larger in size than ε₂ in both, and no such range is 0.05 eV wide. Within that stretch it comes nearest at 1.72 eV, where ε is 5.0 + 11i across c and −9.2 + 22i along c."]}, "run_times": {"this_property": ["r²SCAN single point with independent-particle optics (5 atoms, 576 k-points, 82 bands, k·p interpolation between the k-points): 59 s on 4 vCPUs (AMD EPYC)."]}}